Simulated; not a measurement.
{"formula": "CePd2Ge2", "space_group": "I4/mmm", "property": "Raman spectrum", "method": {"name": "harmonic modes at Γ, from force constants by displacements in r²SCAN", "program": "The DFT code, with our own scripts for the modes and their symmetries", "known_error": "In our tests on 8 metals, half of 23 measured Raman lines were met within 2.1%, but three were 13 to 15% off."}, "notes": ["Only a few kinds of bond are examined in naming a mode's motion, so it may also stretch others.", "The lines' areas aren't calculated.", "The magnetic order has less symmetry than the atoms, and the modes are averaged over its domains, so any splitting that it causes is left out.", "Scattering by magnons is left out.", "The k-points can move a metal's low modes far: in our tests a denser mesh raised one by half in one metal, and made a large imaginary one real in another.", "The remaining notes are on the crystal's structure and ground state.", "r²SCAN leaves the 4f electron of trivalent Ce at the Fermi level, which can make an insulator a metal. A partly filled 4f shell has several states in r²SCAN, and a calculation can end in one that is up to 0.1 eV per atom above the lowest.", "r²SCAN can give a metal moments that are too large, or that the real one lacks, and can choose the wrong order."], "caution": "Some of these results are doubtful; see the notes after them.", "values": {"lines_allowed_by_symmetry": 4, "strongest_line_cm-1": null, "strongest_line_percent_of_area": null, "strongest_line_efficiency_1e-9_per_cm_per_sr": null, "total_efficiency_1e-9_per_cm_per_sr": null, "lines": [{"frequency_cm-1": 54, "symmetry": "Eg", "kinetic_energy_and_motion": "Pd 69%, Ge 31%"}, {"frequency_cm-1": 102, "symmetry": "B1g", "kinetic_energy_and_motion": "Pd 100%"}, {"frequency_cm-1": 200, "symmetry": "Eg", "kinetic_energy_and_motion": "Ge 69%, Pd 31%; stretches Pd–Ge"}, {"frequency_cm-1": 236, "symmetry": "A1g", "kinetic_energy_and_motion": "Ge 100%; stretches Ge–Ge and Pd–Ge"}], "optical_modes_by_where_symmetry_allows_them": {"Raman": "A1g + B1g + 2Eg", "infrared": "2A2u + 2Eu"}}, "structure": {"cell": {"a": 4.348, "c": 10.078}, "sites": [["Ce", "2a", 0, 0, 0], ["Pd", "4d", 0, 0.5, 0.25], ["Ge", "4e", 0, 0, 0.3775]], "relaxed_in": "r²SCAN", "starting_structure": "a calculated one from the Materials Project"}, "ground_state": {"method": "r²SCAN", "program": "dft", "energy_above_hull_meV_per_atom": 0, "magnetic_order": "antiferromagnetic"}, "notes_on_the_results": {"notes": ["In r²SCAN the crystal has no gap, so any laser would be in resonance.", "A separate calculation of its harmonic spectrum, by frozen waves, found no imaginary mode at its own wavevectors.", "The remaining notes are on the crystal's structure and ground state.", "Learned potentials relaxed some other structures of this formula and put them higher, and DFT didn't calculate them, so one may still be lower."]}, "run_times": {"this_property": ["r²SCAN finite-difference Γ-point phonons with their ground state (10 atoms, 480 k-points, spin-polarised): 24 min on 16 vCPUs (Intel Xeon)."]}}